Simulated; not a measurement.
{"material": "perovskite GdScO₃, as a (111) film at −2% biaxial strain", "wanted": "its permittivity, soft modes and gap, as a capacitor's dielectric", "series": ["perovskite AScO₃, as a (111) film at −2% biaxial strain: A changes", "perovskite GdScO₃, as a (hkl) film at −2% biaxial strain: the film's plane changes", "perovskite GdScO₃, as a (111) film under biaxial strain: the strain changes"], "method": "Plane-wave PAW DFT in VASP 6.6.1 (a patched build, r10), at 0 K and without spin, in a neutral periodic cell, Gd₄Sc₄O₁₂. It has a cutoff of 600 eV, mostly the GW potentials, a correction for Pulay stress, and 16 k-points, moved a quarter of a step off Γ. The 4f shell of Gd is held in the core. The learned potential PET-MAD searched for distortions from 33 shaken starts, and PBEsol relaxed its lowest minimum. Each functional relaxed the atoms and the lattice itself, and went on downhill wherever a vibration at Γ was unstable, alone or with a strain, whose stiffness was taken from the learned potential. So only distortions with this cell's period were tried. The film is a bulk cell with no surfaces, which can stretch and shear out of its plane. Its strain is counted from the stress-free cell's lattice in the same functional, made cubic at its own volume, and is positive in tension. Force constants are by central differences: along all 57 directions in PBEsol, and along the soft and polar ones (8 in r²SCAN+rVV10 and 8 in the LDA) in the others, with PBEsol's between the rest. Optical permittivities and Born charges are by perturbation theory, which VASP doesn't have for meta-GGAs. So each permittivity that is labelled r²SCAN+rVV10 has that functional's structure and forces, but PBEsol's optical part and Born charges on that structure. For fields of 1 MV/cm, the atoms are relaxed at fixed strain under the field's forces on their zero-field Born charges, with the symmetry that the field leaves. Gaps are on a finer mesh through Γ. A hybrid's is for the r²SCAN+rVV10 structure, as PBEsol's gap there plus the hybrid's change from it on a coarse mesh. The dielectric-dependent hybrid is PBE0 with its share of exact exchange set to 1 over PBEsol's mean optical permittivity there.", "definitions": "Permittivities are relative and at fixed strain, for one domain with classical ions at 0 K, and have no part from moving walls, hopping defects or carriers. a, b and c are the conventional axes of the ideal perovskite structure, as this cell deforms them. Where it shears them, values along a, b and c are along the three perpendicular directions that lie nearest to them. A mean is a third of the trace. A numerical range is for every force constant being 0.1 eV/Å² stiffer or softer, and a permittivity is given as over a value where a direction that carries a dipole is too flat to resolve. The permittivity between two fields is the change in electric displacement over the change in field, each applied to the relaxed cell. An axis's soft mode is the lowest transverse vibration that gives at least a tenth of the ions' permittivity along it, or else the one that gives most. Where several give about a tenth, a slight change in the forces can change which that is. Even with no strain, a film's plane can split equal vibrations, and so their share. A negative frequency is an imaginary one. A polar distortion is one that allows a polarisation which the ions on their ideal sites wouldn't, and may be only a dopant's off-centring. Shifts are from the nearest ideal sites, less the anions' mean shift. Their polarisation has no part from the electrons, and includes that of the atoms that move around a dopant or vacancy, which isn't ferroelectricity. Space groups hold within 0.012 Å, and coordinations are Hoppe's effective ones. A cell's framework is the bonds of the cations on Sc's sites, up to 1.3 times each one's mean length. The cell counts as its phase while it keeps most of the ideal framework's bonds, gains few others, and keeps roughly its shape, so it may be tilted, distorted, or rebuilt around a dopant.", "known_errors": ["Against measurements, where the first method is judged by marks that were set beforehand. In these checks alone, a cell with any polar distortion counts as having a 1/ε of 0, since none of the measured crystals is ferroelectric.", "1/ε of zirconates, hafnates, scandates and like perovskites at room temperature, in r²SCAN+rVV10, PBEsol and the LDA: 22 values are off by a mean 10%, 13% and 11%, or with signs −2.5%, −8% and −2.3% (mark 20%). That passes.", "1/ε between undoped oxides or their axes, in r²SCAN+rVV10, PBEsol and the LDA: 20 changes are off by 23%, 24% and 26% of their mean size (mark 50%); the sign is right in 20, 20 and 20 of 20 (mark 80%). That passes. Scored again afterwards, with each polar cell's own permittivity: 20 changes are off by 24%, 26% and 26% of their mean size; the sign is right in 20, 19 and 20 of 20.", "Anatase's soft mode under strain, with no measurement on strained rutile, in r²SCAN+rVV10, PBEsol and the LDA: 3 changes are off by 113%, 121% and 62% of their mean size (mark 50%); the sign is right in 3, 3 and 3 of 3 (mark 100%). That misses.", "The permittivity in a field has no check against measurements for such oxides.", "Undoped oxides' soft modes at room temperature, in r²SCAN+rVV10, PBEsol and the LDA: 11 values are off by a mean 17%, 27% and 15%, or with signs −14%, −27% and −9% (mark 15%). That misses.", "Lattice constants from rutile to RuO₂, IrO₂ and SnO₂, in r²SCAN+rVV10, PBEsol and the LDA: 6 changes are off by 10%, 17% and 16% of their mean size (mark 20%); the sign is right in 6, 6 and 6 of 6 (mark 100%). That passes.", "Undoped oxides' lattice constants at room temperature, in r²SCAN+rVV10, PBEsol and the LDA: 12 values are off by a mean 0.2%, 0.3% and 1.2%, or with signs −0.2%, −0.3% and −1.2% (mark 0.5%). That passes.", "Undoped oxides' optical permittivity, which for the first method is PBEsol's on its structure, in r²SCAN+rVV10, PBEsol and the LDA: 7 values are off by a mean 15%, 16% and 15%, or with signs 15%, 16% and 15% (mark 10%). That misses.", "Undoped oxides' gaps, mostly optical ones, in HSE06, the dielectric-dependent hybrid, r²SCAN+rVV10, PBEsol and the LDA: 18 values are off by a mean 8%, 6%, 29%, 42% and 40%, or with signs −2.6%, 3.0%, −29%, −42% and −40% (mark 10%); 11 changes are off by 38%, 20%, 38%, 48% and 43% of their mean size (mark 50%); the sign is right in 10, 11, 10, 9 and 10 of 11 (mark 80%). That passes.", "A ferroelectric cell's permittivity is that of one frozen domain. So a dopant or strain that makes it more polar can lower it here, and yet raise it at room temperature, by bringing the Curie point nearer. No such permittivity has a check against measurements.", "A finer k-mesh moved a soft mode's force constant by up to 0.1 eV/Å² in rutile, anatase and SrTiO₃, which is about 3% of a permittivity of 100, and 30% of one of 1,000. Equivalent axes can differ by as much. Four cases were repeated whole on finer meshes, which moved their gaps by under 1%.", "In the first 63 repeats in Quantum ESPRESSO, with other potentials, PBEsol's 1/ε differed by a median 3%. Soft crystals differed more: KTaO₃'s permittivity was about 330 here and 2,500 there, and BaO's 109 and 75.", "The learned potential slightly favours polar forms. Of the first 135 cells that were searched again from another seed, two ended lower, by 1 and 4 meV per formula unit. "], "static_permittivity_normal_to_the_film": {"r²SCAN+rVV10": 24.7, "PBEsol": 26.0, "LDA": 23.8}, "static_permittivity_along_a_b_c": {"r²SCAN+rVV10": [23.2, 23.2, 25.6], "PBEsol": [24.5, 24.5, 27.4], "LDA": [23.0, 23.0, 24.7]}, "mean_static_permittivity": {"r²SCAN+rVV10": 24.0, "PBEsol": 25.4, "LDA": 23.6}, "principal_static_permittivities": {"r²SCAN+rVV10": [20.6, 25.1, 26.4], "PBEsol": [21.7, 26.6, 28.1], "LDA": [20.5, 25.0, 25.3]}, "optical_permittivity_along_a_b_c": {"PBEsol on the r²SCAN+rVV10 structure": [4.95, 4.95, 4.67], "PBEsol": [4.95, 4.95, 4.67], "LDA": [4.98, 4.98, 4.69]}, "normal to the film": {"static_permittivity's_numerical_range": {"r²SCAN+rVV10": [24.1, 25.3], "PBEsol": [25.4, 26.7], "LDA": [23.4, 24.4]}, "permittivity_between_fields_of_±1_MV_per_cm": {"r²SCAN+rVV10": 24.5, "PBEsol": 26.0, "LDA": 23.8}, "polarisation_gained_in_each_field_uC_per_cm2": {"r²SCAN+rVV10": [2.08, 2.08], "PBEsol": [2.22, 2.22], "LDA": [2.02, 2.02]}, "energy_stored_in_each_field_J_per_cm3": {"r²SCAN+rVV10": [1.03, 1.03], "PBEsol": [1.11, 1.11], "LDA": [1.01, 1.01]}}, "soft_mode_along_a_b_c_per_cm": {"r²SCAN+rVV10": [175, 175, 130], "PBEsol": [169, 169, 125], "LDA": [177, 177, 136]}, "its_share_of_the_ions'_permittivity": {"r²SCAN+rVV10": [0.25, 0.25, 0.6], "PBEsol": [0.26, 0.26, 0.61], "LDA": [0.25, 0.25, 0.6]}, "the_cell's_lowest_and_highest_optical_vibration_per_cm": {"PBEsol": [81, 674]}, "gap_eV": {"r²SCAN+rVV10": 4.91, "PBEsol": 4.33, "LDA": 4.31, "HSE06": 6.18, "dielectric-dependent hybrid": 6.48}, "dielectric-dependent_hybrid's_share_of_exact_exchange": 0.206, "space_group": {"r²SCAN+rVV10": "P2_1/c", "PBEsol": "P2_1/c", "LDA": "P2_1/c"}, "a_b_c_A": {"r²SCAN+rVV10": [3.957, 3.957, 3.876], "PBEsol": [3.947, 3.947, 3.866], "LDA": [3.915, 3.915, 3.827]}, "angles_deg": {"r²SCAN+rVV10": [88.6, 88.6, 87.5], "PBEsol": [88.6, 88.6, 87.5], "LDA": [88.7, 88.7, 87.4]}, "volume_per_formula_unit_A3": {"r²SCAN+rVV10": 60.6, "PBEsol": 60.14, "LDA": 58.57}, "mean_polar_shift_of_Sc_along_a_b_c_A": {"r²SCAN+rVV10": [0.0, 0.0, 0.0], "PBEsol": [0.0, 0.0, 0.0], "LDA": [0.0, 0.0, 0.0]}, "mean_angle_at_the_anions_that_join_octahedra_deg": {"r²SCAN+rVV10": 141.3, "PBEsol": 141.1, "LDA": 141.2}, "as_a_film": {"normal_along_a_b_c": [0.57, 0.57, 0.59], "mean_stress_in_the_plane_GPa": {"r²SCAN+rVV10": -4.4, "PBEsol": -4.2, "LDA": -4.4}, "energy_over_the_stress-free_cell_meV_per_formula_unit": {"r²SCAN+rVV10": 41.1, "PBEsol": 39.2, "LDA": 38.5}}, "what_explains_them_in_r²SCAN+rVV10": {"by_element": {"Gd": {"mean_bond_A": 2.355, "shortest_bond_A": 2.237, "coordination": 6.1, "largest_shift_A": 0.36, "mean_PBEsol_born_charge_along_a_b_c_e": [4.05, 4.05, 3.53]}, "Sc": {"mean_bond_A": 2.083, "shortest_bond_A": 2.068, "coordination": 6.0, "largest_shift_A": 0.0, "mean_PBEsol_born_charge_along_a_b_c_e": [4.09, 4.09, 3.96]}, "O": {"largest_shift_A": 0.74, "mean_PBEsol_born_charge_along_a_b_c_e": [-2.71, -2.71, -2.5]}}, "framework's_bonds": {"ideal": 24, "lost": 0, "new": 0}, "valence_edge": {"over_the_mean_potential_at_the_oxygen_cores_eV": 121.63, "elements'_shares": {"O": 0.94, "Gd": 0.05}}, "conduction_edge": {"over_the_mean_potential_at_the_oxygen_cores_eV": 126.54, "elements'_shares": {"Sc": 0.77, "Gd": 0.14, "O": 0.08}}}, "changes": {"from": "perovskite GdScO₃, as a (111) film at 0% biaxial strain", "1000 over the static permittivity normal to the film": {"r²SCAN+rVV10": 2.0, "PBEsol": 1.9, "LDA": 1.8, "methods_agree_on_the_sign": "yes"}, "1000 over the mean static permittivity": {"r²SCAN+rVV10": 5.6, "PBEsol": 5.3, "LDA": 5.1, "methods_agree_on_the_sign": "yes"}, "the permittivity between fields of ±1 MV/cm normal to the film": {"r²SCAN+rVV10": -1.4, "PBEsol": -1.3, "LDA": -1.1, "methods_agree_on_the_sign": "yes"}, "the gap, in eV": {"r²SCAN+rVV10": 0.04, "PBEsol": 0.02, "LDA": 0.01, "HSE06": 0.05, "dielectric-dependent hybrid": 0.05, "methods_agree_on_the_sign": "too close to tell"}}, "r²SCAN+rVV10_structure": {"cell_A": [[4.042, 4.042, 0.007], [3.87, -3.87, 0.0], [-0.172, -0.172, -7.747]], "fractional_positions": {"Gd": "0.0620 0.0156 0.5013; 0.9380 0.9844 0.9987; 0.5620 0.4844 0.5013; 0.4380 0.5156 0.9987", "Sc": "0.0000 0.5000 0.7500; 0.0000 0.5000 0.2500; 0.5000 0.0000 0.7500; 0.5000 0.0000 0.2500", "O": "0.9487 0.6244 0.4998; 0.0513 0.3756 0.0002; 0.3062 0.3103 0.6877; 0.4487 0.8756 0.4998; 0.3067 0.3069 0.3131; 0.5513 0.1244 0.0002; 0.1938 0.8103 0.8123; 0.1933 0.8069 0.1869; 0.8062 0.1897 0.6877; 0.6938 0.6897 0.8123; 0.8067 0.1931 0.3131; 0.6933 0.6931 0.1869"}}, "run_times": ["a search with the learned potential PET-MAD, 2 runs (20 atoms): 93 to 101 s each on 16 vCPUs (AMD EPYC).", "PBEsol relaxation in VASP, 4 runs (20 atoms): 90 to 216 s each on 16 vCPUs (AMD EPYC, Intel Xeon).", "PBEsol forces on displaced atoms in VASP, 5 runs (20 atoms): 586 to 713 s each on 16 vCPUs (AMD EPYC).", "r²SCAN+rVV10 relaxation in VASP, 2 runs (20 atoms): 614 to 675 s each on 16 vCPUs (AMD EPYC, Intel Xeon).", "PBEsol permittivity and Born charges by perturbation theory in VASP, 3 runs (20 atoms): 471 to 1,264 s each on 16 vCPUs (AMD EPYC).", "r²SCAN+rVV10 forces on displaced atoms in VASP, 4 runs (20 atoms): 631 to 754 s each on 16 vCPUs (AMD EPYC, Intel Xeon).", "r²SCAN+rVV10 relaxation under constant forces in VASP (20 atoms): 677 s on 16 vCPUs (AMD EPYC).", "r²SCAN+rVV10 levels on a fine mesh in VASP (20 atoms): 258 s on 16 vCPUs (AMD EPYC).", "PBEsol relaxation under constant forces in VASP (20 atoms): 146 s on 16 vCPUs (AMD EPYC).", "PBEsol levels on a fine mesh in VASP, 3 runs (20 atoms): 118 to 157 s each on 16 vCPUs (AMD EPYC, Intel Xeon).", "LDA relaxation in VASP, 2 runs (20 atoms): 166 to 204 s each on 16 vCPUs (AMD EPYC).", "LDA forces on displaced atoms in VASP, 2 runs (20 atoms): 433 to 443 s each on 16 vCPUs (AMD EPYC).", "LDA permittivity and Born charges by perturbation theory in VASP (20 atoms): 478 s on 16 vCPUs (AMD EPYC).", "LDA relaxation under constant forces in VASP (20 atoms): 127 s on 16 vCPUs (AMD EPYC).", "LDA levels on a fine mesh in VASP (20 atoms): 140 s on 16 vCPUs (AMD EPYC).", "HSE06 single point in VASP, 2 runs (20 atoms): 407 to 501 s each on 32 vCPUs (AMD EPYC).", "dielectric-dependent hybrid single point in VASP (20 atoms): 385 s on 32 vCPUs (AMD EPYC)."]}